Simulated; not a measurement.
{"formula": "RbMgPO4", "space_group": "Pnma", "property": "orbital make-up of the electronic states", "method": {"name": "r²SCAN, with Löwdin's projections of the states", "program": "our DFT code", "known_error": "In our tests on 61 crystals, our DFT code and VASP agreed within 0.05 eV on a centre and 1 point on a share nine times in ten, but another choice of orbitals often changes a share by 10 to 60% of itself, and typically moves a centre by 0.1 eV, or by 0.3 for an early metal's d and 0.7 for a metal's p."}, "notes": ["Our DFT code projects the states on free atoms' orbitals, made orthogonal by Löwdin's method, and our own script averages over energy, so counts and shares are approximate.", "A shell's centre is the mean energy of the middle 80% of its filled states, over all its element's atoms, and its marks are the means around their 10% and 90% points. Its count includes its share of the bonds, so a formally empty shell has one too.", "What a shell has below the lowest energy that is counted, as in the 2s bands of N, O and F, is left out, so its count can be short.", "Energies are from the valence-band top, and states are counted down to −12 eV, or −17 for Rb 4p. A shell may have gaps between its marks, so its centre is a mean and needn't be a level. Weight in a distant band can pull a mark far out, and the centre too.", "The shares of the highest filled and the lowest empty state are means over any states that are degenerate with them. Those within 0.3 eV can differ, since a flatter band nearby can outweigh that state.", "These states are calculated without spin–orbit coupling, which would split Rb 4p.", "The remaining notes are on the crystal's structure and ground state.", "A real form can lie above another if it is made at high pressure or temperature. DFT can also misrank two forms, as r²SCAN puts rutile above anatase, and hcp Co above bcc.", "The gap in r²SCAN is typically 20 to 30% too narrow, by our tests."], "caution": "Some of these results are doubtful; see the notes after them.", "structure": {"cell": {"a": 8.652, "b": 5.536, "c": 9.628}, "sites": [["Rb", "4c", 0.0269, 0.25, 0.1825], ["Mg", "4c", 0.33, 0.25, 0.8971], ["P", "4c", 0.2232, 0.25, 0.56], ["O", "4c", 0.0487, 0.25, 0.5812], ["O", "4c", 0.3091, 0.25, 0.6992], ["O", "8d", 0.2262, 0.5247, -0.023]], "relaxed_in": "r²SCAN", "starting_structure": "a calculated one from the Materials Project"}, "values": {"filled_shells": {"Rb 4p": {"electrons_per_atom": 6.0, "centre_eV": -8.99, "lower_mark_eV": -9.1, "upper_mark_eV": -8.9}, "P 3p": {"electrons_per_atom": 1.0, "centre_eV": -4.62, "lower_mark_eV": -5.4, "upper_mark_eV": -2.3}, "O 2p": {"electrons_per_atom": 5.2, "centre_eV": -2.34, "lower_mark_eV": -5.6, "upper_mark_eV": -0.3}}, "shares_within_0.3_eV_of_the_valence_band_top_percent": {"O 2p": 99, "the rest": 1}, "shares_within_0.3_eV_of_the_conduction_band_bottom_percent": {"O 2p": 2, "the rest": 98}, "shares_of_the_highest_filled_state_percent": {"O 2p": 99, "the rest": 1}, "shares_of_the_lowest_empty_state_percent": {"the rest": 100}}, "ground_state": {"method": "r²SCAN", "program": "our DFT code", "energy_above_hull_meV_per_atom": 13, "magnetic_order": "none"}, "notes_on_the_results": {"notes": ["The highest energy at which Rb 4p holds most of the states is −8.91 eV, and the next band begins 1.00 eV above that.", "The rest of the states lies in shells that aren't named, such as most elements' outer s, or in no orbital, as between the atoms. At the conduction-band bottom it is so large that the named shells are a poor description. Most metals' empty p shells aren't projected on, so their neighbours' counts and shares take in part of that weight.", "The remaining notes are on the crystal's structure and ground state.", "The crystal's relaxation moved far from the starting structure.", "The crystal lies 13 meV per atom above another structure of this formula, one from the Materials Project in space group Pna2_1."]}, "run_times": {"this_property": ["Our DFT code, r²SCAN single point with density of states (28 atoms, 45 k-points, 420-point k-mesh for the density of states): 41 s on 16 vCPUs (AMD EPYC)."]}}